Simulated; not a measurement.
{"formula": "Ba3(BO3)2", "space_group": "R-3c", "property": "relaxed structure and formation energy", "method": {"name": "r²SCAN", "program": "dft", "known_error": "On oxides and halides in our tests, it missed measured formation enthalpies by 0.07 eV per atom and volumes by 1% on average. Its competing phases and elements may have used one too. Put on one zero, their energies agreed within 0.13 meV per atom in nine of ten, but about one magnetic run in fifty ended in another state."}, "notes": ["A learned potential took the relaxation's first steps, and DFT finished it. No distortion of lower symmetry was looked for, except any that an order of spins or orbitals brings, so the crystal may be unstable against one.", "The hull is built from a list of measured and predicted phases of these elements, in the same method. Most of those were relaxed by a learned potential and then loosely by DFT, which in a few left the potential's cell as it was.", "The formation energy is relative to bcc Ba, α-rhombohedral B and O₂ molecules.", "The relaxed crystal is itself among the listed phases, one from the Materials Project.", "The gap in r²SCAN is typically 20 to 30% too narrow, by our tests."], "structure": {"cell": {"a": 9.518, "c": 13.515}, "sites": [["Ba", "18e", 0.3487, 0, 0.25], ["B", "12c", 0, 0, 0.114], ["O", "36f", 0.0059, 0.1491, 0.3864]], "relaxed_in": "r²SCAN", "before_relaxation": {"source": "a calculated one from the Materials Project", "space_group": "R-3c", "cell": {"a": 9.575, "c": 13.527}, "sites": [["Ba", "18e", 0.3483, 0, 0.25], ["B", "12c", 0, 0, 0.114], ["O", "36f", 0.0053, 0.1482, 0.3864]]}}, "values": {"formation_energy_eV_per_atom": -3.02, "energy_above_hull_meV_per_atom": 7, "cohesive_energy_eV_per_atom": 6.25, "band_gap_eV": 4.93, "gap_is_direct": false, "least_direct_gap_eV": 4.98, "density_g_per_cm3": 4.98, "volume_Å3_per_atom": 16.07, "magnetic_order": "none", "dimensions_of_bonding": 3, "is_polar": false, "nearest_neighbours_Å": {"B–O": 1.39, "Ba–O": 2.67}, "neighbours": {"Ba": "8 O (6 at 2.67 to 2.73 and 2 at 3.16 Å)", "B": "3 O at 1.39 Å", "O": "1 B at 1.39 Å and 4 Ba (3 at 2.67 to 2.73 and 1 at 3.16 Å)"}, "shortest_distances_of_other_pairs_Å": {"Ba–B": 3.13, "Ba–Ba": 3.83}, "lowest_mixture_of_other_formulas": [{"formula": "Ba2B2O5", "space_group": "P2_1/c", "share_of_atoms": 0.818, "formation_energy_eV_per_atom": -2.974, "structure_is_from": "the Materials Project"}, {"formula": "BaO", "space_group": "Fm-3m", "share_of_atoms": 0.182, "formation_energy_eV_per_atom": -2.759, "structure_is_from": "the Materials Project"}], "energy_above_that_mixture_meV_per_atom": -85}, "notes_on_the_results": {"notes": ["Through its 8 O, Ba shares faces with 4 Ba, edges with 4 Ba and 2 B, and corners with 4 Ba and 4 B. Through its 3 O, B shares edges with 3 Ba, and corners with 6 Ba.", "The crystal lies 7 meV per atom above another structure of this formula, one from our own calculations in space group C2/c. That structure has a formation energy of −3.026 eV per atom and 16.3 Å³ per atom, and is listed with 22 atoms in its primitive cell. On its own mesh of k-points, that structure's gap is 4.5 eV in r²SCAN.", "No moments survive from a start with parallel spins.", "The band gap is indirect, from a point near k = (0, 0.07, 1.19) to Γ. The least direct gap lies at Γ. Here k is in the reciprocal axes of the conventional cell."]}, "run_times": {"relaxation_and_ground_state": ["The learned potential PET-MAD, first guess at the structure, which DFT may not use (22 atoms): 15 s on 4 vCPUs (AMD EPYC).", "r²SCAN single point, 2 runs (22 atoms): 19 s (32 k-points, spin-polarised) and 19 s (112 k-points) on 4 vCPUs (AMD EPYC).", "r²SCAN relaxation (22 atoms, 32 k-points, 5 steps): 7 s on 16 vCPUs (AMD EPYC).", "r²SCAN single point with band energies (22 atoms, 32 k-points, bands at 43 k-points): 7 s on 16 vCPUs (AMD EPYC).", "r²SCAN single point with band energies (22 atoms, 32 k-points, bands at 10 k-points): 13 s on 4 vCPUs (AMD EPYC).", "Together these used 8.1 vCPU-minutes."]}}